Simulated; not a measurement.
{"formula": "Li2AgPb", "space_group": "F-43m", "property": "phonon-limited electrical resistivity", "method": {"name": "Harmonic phonons and their coupling to the electrons by linear response in r²SCAN, without spin–orbit coupling, and then the Boltzmann equation, whose result our own script scales to the converged plasma energy", "program": "dft", "known_error": "In our tests it gave 0.35 to 1.6 times the measured resistivities of 37 compounds, and typically 0.85 times."}, "notes": ["The mesh of phonons stands for a supercell 14 Å wide. The electrons' smearing of 0.4 eV, with which the phonons were calculated, can hide a weak charge-density wave. For the sums over the Fermi surface, the phonons and their coupling were interpolated onto a much denser mesh.", "The wire is a square one along an edge of the cubic cell, whose walls scatter every electron diffusely. Wires in other directions may differ: in our two tests on cubic metals, they gave up to 7% more in NiAl, and about twice as much in ReO₃.", "Spin–orbit coupling is left out, which may matter with Pb.", "In our tests on 20 superconductors, λ in r²SCAN was typically 1.5 times the value inferred from experiment."], "caution": "Some of these results are doubtful; see the notes after them.", "structure": {"cell": {"a": 6.69}, "sites": [["Li", "4a", 0, 0, 0], ["Li", "4c", 0.25, 0.25, 0.25], ["Ag", "4b", 0.5, 0.5, 0.5], ["Pb", "4d", 0.75, 0.75, 0.75]], "relaxed_in": "r²SCAN", "starting_structure": "a measured one from the Crystallography Open Database"}, "values": {"resistivity_300K_microohm_cm": 12, "resistivity_rise_300K_percent_per_K": 0.36, "resistivity_77K_microohm_cm": 2.4, "resistivity_of_8nm_wire_along_best_of_three_axes_300K_microohm_cm": 28, "current_weighted_mean_free_path_300K_nm": 11, "drude_lifetime_300K_fs": 9.6, "electronic_thermal_conductivity_by_wiedemann_franz_300K_W_per_m_K": 59, "plasma_energy_eV": 6.4, "root_mean_square_fermi_speed_1e6_m_per_s": 1.06, "states_of_both_spins_at_fermi_level_per_eV_per_atom": 0.26, "electron_phonon_coupling_lambda": 0.47, "transport_electron_phonon_coupling": 0.44, "phonon_energy_below_which_half_of_the_transport_coupling_lies_meV": 8.3, "phonon_energy_below_which_half_of_the_resistivity_at_77K_lies_meV": 5.5}, "ground_state": {"method": "r²SCAN", "program": "dft", "energy_above_hull_meV_per_atom": 0, "magnetic_order": "none"}, "notes_on_the_results": {"notes": ["In μΩ cm, the resistivity is 1207 times the transport coupling, λ_tr, over the square of the plasma energy in eV, times 0.96 for how fully 300 K excites the phonons, and times 1.00 for the rest: the current favours the states that scatter least, and the bands change within kT of the Fermi level. The rise with temperature and the value at 77 K are by Ziman's formula, which at 77 K lay 10 to 80% above the full Boltzmann equation in our tests.", "The mean free path isn't scaled to the converged plasma energy, and its convergence with the mesh for the Fermi surface wasn't checked. With an eighth of the points on the mesh for the Fermi surface, the resistivity comes out within 1%, and the wire's differs by under 1%. The full mesh's density of states is within 3% of the converged one. The phonons' own mesh wasn't refined. The phonons were calculated directly at none of the wavevectors that would double the primitive cell, so an instability there could be missed.", "The remaining notes are on the crystal's structure and ground state.", "Learned potentials relaxed some other structures of this formula and put them higher, and DFT didn't calculate them, so one may still be lower."]}, "run_times": {"this_property": ["r²SCAN single point (4 atoms, 5×5×5 k-mesh): 4 s on 4 vCPUs (Intel Xeon).", "r²SCAN relaxation, 2 runs (4 atoms, 2 steps): 9 s (8×8×8 k-mesh) and 9 s (14×14×14 k-mesh) on 4 vCPUs (Intel Xeon).", "r²SCAN DFPT electron–phonon coupling with its ground state, Boltzmann resistivity and Eliashberg equations (4 atoms, 9×9×9 k-mesh, 3×3×3 q-mesh, 26×26×26 fine k- and q-mesh): 4.3 min on 16 vCPUs (Intel Xeon).", "Together these used 70 vCPU-minutes."]}}